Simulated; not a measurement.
{"formula": "Bi2MgTiO6", "space_group": "R3", "property": "effective masses", "method": {"name": "r²SCAN without spin–orbit coupling or phonons, as the bare bands' conductivity masses, averaged over each edge's carriers at 300 K", "program": "The DFT code and BoltzTraP2 26.3.1"}, "notes": ["A carrier's mass is the harmonic mean over directions.", "The distance to the next band is the least at one k-point, among the states within 0.1 eV of the edge.", "Spin–orbit coupling on its heavy atoms can change the masses markedly.", "Coordinates of k are in the reciprocal axes of the conventional cell.", "The remaining notes are on the crystal's structure and ground state.", "With spin–orbit coupling a gap in r²SCAN is usually too narrow, so it needn't be nearer the real one than the gap without."], "caution": "Some of these results are doubtful; see the notes after them.", "values": {"electron_mass_mₑ": 1.3, "electron_masses_by_direction_mₑ": {"in the ab plane": 1.8, "along c": 0.86}, "electron_density_of_states_mass_mₑ": 1.3, "effective_density_of_conduction_states_at_300_K_per_cm3": 3.6e+19, "conduction_bottom_at": "zone-boundary point k = (0, 0, 1.5)", "distance_to_the_next_conduction_band_eV": 0.38, "hole_mass_mₑ": 3.0, "hole_masses_by_direction_mₑ": {"in the ab plane": 2.2, "along c": 9.7}, "hole_density_of_states_mass_mₑ": 13, "effective_density_of_valence_states_at_300_K_per_cm3": 1.2e+21, "valence_top_at": "near k = (0.36, −0.21, 0.57)", "distance_to_the_next_valence_band_eV": 0.08}, "structure": {"cell": {"a": 5.589, "c": 13.98}, "sites": [["Bi", "3a", 0, 0, 0], ["Bi", "3a", 0, 0, 0.493], ["Mg", "3a", 0, 0, 0.7162], ["Ti", "3a", 0, 0, 0.2173], ["O", "9b", 0.1041, 0.3623, 0.7821], ["O", "9b", 0.1108, 0.7722, 0.2795]], "relaxed_in": "r²SCAN", "starting_structure": "a calculated one from the Materials Project"}, "ground_state": {"method": "r²SCAN", "program": "dft", "energy_above_hull_meV_per_atom": 14, "magnetic_order": "none"}, "notes_on_the_results": {"notes": ["The valence band comes within 0.02 eV of its top at a point near k = (0.33, −0.22, 0.89) too.", "The remaining notes are on the crystal's structure and ground state.", "Without spin–orbit coupling, a wide gap in r²SCAN of an oxide of Bi is typically within about 10% of the measured edge of absorption."], "on_the_method": {"known_error": "We have no test on bands as narrow as its holes', whose masses depend strongly on the functional, and whose real carriers often hop as small polarons."}}, "run_times": {"this_property": ["r²SCAN single point with band energies, 2 runs (10 atoms, 4×4×4 k-mesh): 8 s (bands at 1 k-point) and 13 s (bands at 74 k-points) on 4 vCPUs (AMD EPYC).", "r²SCAN single point with band energies, 4 runs (10 atoms, 4×4×4 k-mesh): from 11 s (bands at 320 k-points) to 15 s (bands at 292 k-points) on 16 vCPUs (AMD EPYC), summing to 52 s.", "BoltzTraP2, band interpolation and Boltzmann transport (10 atoms, 5 bands, 593 irreducible k-points): 8 s on 4 vCPUs (Intel Xeon).", "Together these used 16 vCPU-minutes."]}}